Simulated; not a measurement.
{"formula": "La8P3S5", "space_group": "R-3m", "property": "relaxed structure and formation energy", "method": {"name": "r²SCAN+rVV10", "program": "dft"}, "notes": ["A learned potential took the relaxation's first steps, and DFT finished it. No distortion of lower symmetry was looked for, except any that an order of spins or orbitals brings, so the crystal may be unstable against one.", "The hull is built from a list of measured and predicted phases of these elements, in the same method. Most of those were relaxed by a learned potential and then loosely by DFT, which in a few left the potential's cell as it was.", "The states at the Fermi level are averaged over about 0.1 eV.", "A label such as La1 counts that element's sites, in the structure's order.", "The formation energy is relative to double hcp La, black P (measured enthalpies usually start from red P or else from white P, which lies higher) and orthorhombic S₈.", "Our list of phases has no other structure of this formula, so none was compared."], "structure": {"cell": {"a": 8.401, "c": 20.541}, "sites": [["La", "6c", 0, 0, 0.2484], ["La", "18h", 0.1654, 0.8346, 0.0847], ["P", "9d", 0.5, 0, 0.5], ["S", "3a", 0, 0, 0], ["S", "3b", 0, 0, 0.5], ["S", "9e", 0.5, 0, 0]], "relaxed_in": "r²SCAN+rVV10", "before_relaxation": {"source": "a guess, made by putting other elements into another crystal's structure, and relaxing or resizing it with learned potentials", "space_group": "R-3m", "cell": {"a": 8.376, "c": 20.677}, "sites": [["La", "6c", 0, 0, 0.2485], ["La", "18h", 0.1652, 0.8348, 0.0849], ["P", "9d", 0.5, 0, 0.5], ["S", "3a", 0, 0, 0], ["S", "3b", 0, 0, 0.5], ["S", "9e", 0.5, 0, 0]]}}, "values": {"formation_energy_eV_per_atom": -2.27, "energy_above_hull_meV_per_atom": 1, "cohesive_energy_eV_per_atom": 6.01, "band_gap_eV": 0.0, "states_at_fermi_level_per_eV_per_atom": 0.33, "unenhanced_sommerfeld_coefficient_mJ_per_K2_per_mol_of_atoms": 0.78, "density_g_per_cm3": 5.41, "volume_Å3_per_atom": 26.15, "magnetic_order": "none", "dimensions_of_bonding": 3, "is_polar": false, "nearest_neighbours_Å": {"La–P": 2.94, "La–S": 2.97}, "neighbours": {"La1": "3 P at 2.95 Å and 3 S at 2.99 Å [LaP₃S₃ octahedron]", "La2": "2 P at 2.94 Å and 4 S (2 at 2.97 and 2 at 2.99 Å) [LaP₂S₄ octahedron]", "P": "6 La (4 at 2.94 and 2 at 2.95 Å)", "S1": "6 La at 2.97 Å", "S2": "6 La at 2.97 Å", "S3": "6 La at 2.99 Å"}, "lowest_mixture_of_other_formulas": [{"formula": "La3PS2", "space_group": "Immm", "share_of_atoms": 0.75, "formation_energy_eV_per_atom": -2.296, "structure_is_from": "Alexandria"}, {"formula": "La2PS", "space_group": "R-3m", "share_of_atoms": 0.25, "formation_energy_eV_per_atom": -2.199, "structure_is_by_analogy": true}], "energy_above_that_mixture_meV_per_atom": 1}, "notes_on_the_results": {"notes": ["Through its 3 P and 3 S, La1 shares edges with 12 La, and corners with 6 La (La–P/S–La 180°). Through its 2 P and 4 S, La2 shares edges with 12 La, and corners with 6 La (La–P/S–La 180°).", "The relaxed crystal is itself among the listed phases, one built by analogy with a form of La₈P₃Se₄S.", "No lower state came from starting with parallel or opposed spins."], "on_the_method": {"known_error": "On compounds with a large volume per atom in our tests, it missed measured formation enthalpies by 0.06 eV per atom and volumes by 1.7% on average. Its competing phases and elements may have used any of our builds. Put on one zero, their energies agreed within 0.13 meV per atom in nine of ten, but about one magnetic run in fifty ended in another state."}}, "run_times": {"relaxation_and_ground_state": ["The learned potential PET-MAD, first guess at the structure, which DFT may not use (16 atoms): 14 s on 4 vCPUs (Intel Xeon).", "r²SCAN+rVV10 single point, 3 runs (16 atoms): from 14 s (98 k-points, light settings) to 28 s (3×3×3 k-mesh, spin-polarised) on 4 vCPUs (AMD EPYC), summing to 57 s.", "r²SCAN+rVV10 single point, 9 runs: from 9 s (16 atoms, 108 k-points, spin-polarised, light settings) to 16 s (32 atoms, 49 k-points, spin-polarised, light settings) on 16 vCPUs (AMD EPYC), summing to 1.8 min.", "r²SCAN+rVV10 relaxation (16 atoms, 98 k-points, 4 steps): 11 s on 16 vCPUs (AMD EPYC).", "r²SCAN+rVV10 single point with band energies (16 atoms, 5×5×5 k-mesh, bands at 65 k-points): 18 s on 16 vCPUs (AMD EPYC).", "Together these used 42 vCPU-minutes."]}}